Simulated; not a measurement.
{"formula": "Cu3Nb(PO4)4", "space_group": "Pm", "property": "band gap", "method": {"name": "HSE06, without phonons or spin–orbit coupling", "program": "dft", "known_error": "In our tests on nine magnetic oxides of copper, HSE06's gap was always wider than the measured one, by 1.4 eV on average."}, "notes": ["The least direct gap is taken within one spin.", "HSE06 can hold up moments and open a false gap in a compound of more than divalent copper that is really a metal.", "Coordinates of k are in the reciprocal axes of the conventional cell.", "The remaining notes are on the crystal's structure and ground state.", "Without a U, r²SCAN can turn an insulating oxide or halide with moments into a metal.", "r²SCAN can give a metal moments that are too large, or that the real one lacks, and can choose the wrong order."], "caution": "The crystal's structure or ground state is in some doubt; see the notes after the results.", "values": {"band_gap_eV": 0.49, "gap_type": "indirect", "valence_top_at": "zone-boundary point k = (0.5, 0, −0.5)", "conduction_bottom_at": "zone-boundary point k = (0.5, 0.5, 0)", "least_direct_gap_eV": 1.03, "least_direct_gap_at": "zone-boundary point k = (0, 0.5, 0.5)"}, "structure": {"cell": {"a": 4.863, "b": 5.905, "c": 9.736, "beta": 90.91}, "sites": [["Cu", "1a", 0, 0, 0], ["Cu", "1a", 0.3284, 0, 0.5214], ["Cu", "1b", 0.522, 0.5, 0.9502], ["Nb", "1b", 0.8806, 0.5, 0.445], ["P", "1a", 0.5382, 0, 0.8234], ["P", "1a", 0.8519, 0, 0.3136], ["P", "1b", 0.0495, 0.5, 0.1206], ["P", "1b", 0.3077, 0.5, 0.6411], ["O", "1a", 0.1565, 0, 0.3478], ["O", "1a", 0.2289, 0, 0.8438], ["O", "1a", 0.58, 0, 0.6669], ["O", "1a", 0.779, 0, 0.1642], ["O", "1b", 0.0963, 0.5, 0.2852], ["O", "1b", 0.2808, 0.5, 0.7918], ["O", "1b", 0.6035, 0.5, 0.5902], ["O", "1b", 0.7385, 0.5, 0.1109], ["O", "2c", 0.1951, 0.2924, 0.0626], ["O", "2c", 0.147, 0.3041, 0.5648], ["O", "2c", 0.6957, 0.2022, 0.8913], ["O", "2c", 0.7145, 0.2106, 0.3878]], "relaxed_in": "r²SCAN", "starting_structure": "a calculated one from the Materials Project"}, "ground_state": {"method": "r²SCAN", "program": "dft", "energy_above_hull_meV_per_atom": 79, "band_gap_eV": 0.0, "magnetic_order": "ferrimagnetic", "kind_of_order_is_decided_in_this_method": false}, "notes_on_the_results": {"notes": ["Both edges belong to the minority spin.", "The remaining notes are on the crystal's structure and ground state.", "The magnetic order is undecided, since the lowest states are too close to rank with confidence.", "The gap depends on the order: in r²SCAN and on the same k-points, another state, with opposed spins and no net moment, has a gap of 0.21 eV."]}, "run_times": {"this_property": ["HSE06 single point with band energies, 2 runs (24 atoms, 60 k-points, bands at 7 k-points, spin-polarised): 1.9 to 2.1 min each on 16 vCPUs (AMD EPYC).", "PBEsol+U single point, 2 runs (24 atoms, 12 k-points, spin-polarised): 9 to 10 s each on 4 vCPUs (AMD EPYC).", "PBEsol+U search for the lowest filling of the orbitals (24 atoms, 12 k-points, spin-polarised, light settings): 25 s on 4 vCPUs (AMD EPYC).", "Together these used 66 vCPU-minutes."]}}